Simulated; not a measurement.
{"formula": "Hg3AsS4Cl", "space_group": "P6_3mc", "property": "formation and cohesive energy", "units": {"formation energy": "eV per atom", "cohesive energy": "eV per atom"}, "notes": ["The measured volume is a single paper's, mostly at room temperature, and other papers' can differ from it by 1 or 2%.", "These energies are for 0 K, without zero-point motion, and without spin–orbit coupling unless their method names it.", "The starting structure is a measured one from the Crystallography Open Database, with 18 atoms in the primitive cell.", "A method without structure_from relaxed the crystal itself. Its time sums all of its runs on this crystal, with any search of magnetic orders. A method with structure_from starts from that ground state, whose runs its time leaves out, and so does one with relaxed_again_from, which then relaxes the crystal by its own method. Runs on elements and free atoms, which many crystals share, are mostly left out too. Machines differ, so like runs' times can differ severalfold. K-points are counted before symmetry."], "caution": "Some of these results are doubtful; see the notes after them.", "calculated": {"the local density approximation": [{"method": "LDA", "program": "our DFT code", "notes": ["Its PAW files were made for PBE, and in tests two programs' LDA formation energies typically differed by 0.01 eV per atom, and by 0.02 in oxides."], "values": {"formation energy": -0.301}, "volume_above_measured_percent": -5.4, "vCPU_hours": 0.15, "longest_run": "Our DFT code, LDA single point with band energies (18 atoms, 3×3×3 k-mesh, bands at 34 k-points): 34 s on 4 vCPUs (AMD EPYC)"}], "GGAs": [{"method": "BLYP", "program": "our DFT code", "caution": "Some of these results are doubtful; see the notes after them.", "values": {"formation energy": -0.131}, "volume_above_measured_percent": 120.6, "vCPU_hours": 0.4, "longest_run": "Our DFT code, BLYP relaxation (18 atoms, 3×3×3 k-mesh, 31 steps): 3.1 min on 4 vCPUs (AMD EPYC)"}, {"method": "PBE", "program": "VASP 6.6.1", "values": {"formation energy": -0.245}, "volume_above_measured_percent": 14.9, "notes_on_the_results": {"notes": ["Its formation energy is from simple cubic Hg (space group Pm-3m, not its usual form), grey As (space group R-3m), orthorhombic S₈ (space group Fddd) and Cl₂ molecules."]}}, {"method": "PBE", "program": "our DFT code", "values": {"formation energy": -0.248}, "volume_above_measured_percent": 14.8, "vCPU_hours": 0.17, "longest_run": "Our DFT code, PBE single point with band energies (18 atoms, 3×3×3 k-mesh, bands at 34 k-points): 38 s on 4 vCPUs (AMD EPYC)"}, {"method": "PBEsol", "program": "our DFT code", "values": {"formation energy": -0.276}, "volume_above_measured_percent": 0.0, "vCPU_hours": 0.11, "longest_run": "Our DFT code, PBEsol single point with band energies (18 atoms, 3×3×3 k-mesh, bands at 34 k-points): 19 s on 4 vCPUs (AMD EPYC)"}, {"method": "PBEsol", "program": "VASP 6.6.1", "values": {"formation energy": -0.271}, "volume_above_measured_percent": 0.0}, {"method": "revPBE", "program": "our DFT code", "caution": "Some of these results are doubtful; see the notes after them.", "values": {"formation energy": -0.162}, "volume_above_measured_percent": 57.9, "vCPU_hours": 0.21, "longest_run": "Our DFT code, revPBE relaxation (18 atoms, 3×3×3 k-mesh, 15 steps): 57 s on 4 vCPUs (AMD EPYC)"}, {"method": "RPBE", "program": "our DFT code", "caution": "Some of these results are doubtful; see the notes after them.", "values": {"formation energy": -0.143}, "volume_above_measured_percent": 49.1, "vCPU_hours": 0.24, "longest_run": "Our DFT code, RPBE relaxation (18 atoms, 3×3×3 k-mesh, 13 steps): 36 s on 4 vCPUs (AMD EPYC)"}], "GGAs with dispersion forces": [{"method": "BEEF-vdW", "program": "VASP 6.6.1", "values": {"formation energy": -0.182}, "volume_above_measured_percent": 16.0, "notes_on_the_results": {"notes": ["Its formation energy is from fcc Hg (space group Fm-3m, not its usual form; BEEF-vdW hardly binds mercury, so this is a much expanded insulator, and not the metal), grey As (space group R-3m), orthorhombic S₈ (space group Fddd) and Cl₂ molecules."]}}, {"method": "optB86b-vdW", "program": "VASP 6.6.1", "values": {"formation energy": -0.279}, "volume_above_measured_percent": 1.8}, {"method": "optB88-vdW", "program": "VASP 6.6.1", "values": {"formation energy": -0.276}, "volume_above_measured_percent": 4.3}, {"method": "PBE+D3", "program": "our DFT code", "values": {"formation energy": -0.276}, "volume_above_measured_percent": 0.6, "vCPU_hours": 0.19, "longest_run": "Our DFT code, PBE+D3 relaxation (18 atoms, 5×5×5 k-mesh, 2 steps): 22 s on 16 vCPUs (Intel Xeon)"}, {"method": "rev-vdW-DF2", "program": "VASP 6.6.1", "values": {"formation energy": -0.274}, "volume_above_measured_percent": 2.5}, {"method": "revPBE+D3", "program": "our DFT code", "values": {"formation energy": -0.273}, "volume_above_measured_percent": -2.2, "vCPU_hours": 0.17, "longest_run": "Our DFT code, revPBE+D3 single point with band energies (18 atoms, 3×3×3 k-mesh, bands at 34 k-points): 37 s on 4 vCPUs (AMD EPYC)"}, {"method": "rVV10", "program": "VASP 6.6.1", "values": {"formation energy": -0.263}, "volume_above_measured_percent": 5.1}, {"method": "vdW-DF-cx", "program": "VASP 6.6.1", "values": {"formation energy": -0.274}, "volume_above_measured_percent": -0.4}, {"method": "vdW-DF2", "program": "VASP 6.6.1", "values": {"formation energy": -0.182}, "volume_above_measured_percent": 16.8}, {"method": "vdW-DF3-opt2", "program": "VASP 6.6.1", "values": {"formation energy": -0.28}, "volume_above_measured_percent": 1.3}], "meta-GGAs": [{"method": "LAK", "program": "VASP 6.6.1", "values": {"formation energy": -0.239}, "volume_above_measured_percent": 10.2}, {"method": "MS2", "program": "VASP 6.6.1", "values": {"formation energy": -0.256}, "volume_above_measured_percent": 5.3}, {"method": "revTPSS", "program": "VASP 6.6.1", "notes": ["In our tests this functional took one or more elements, which it isn't run on, to energies that seem too low by over 0.1 eV per atom. A compound could do the same."], "values": {"formation energy": -0.229}, "volume_above_measured_percent": 4.4}, {"method": "r²SCAN", "program": "our DFT code", "values": {"formation energy": -0.327, "cohesive energy": 2.26}, "volume_above_measured_percent": 5.1, "vCPU_hours": 0.21, "longest_run": "Our DFT code, r²SCAN single point with band energies (18 atoms, 3×3×3 k-mesh, bands at 12 k-points): 20 s on 4 vCPUs (AMD EPYC)"}, {"method": "r²SCAN", "program": "VASP 6.6.1", "values": {"formation energy": -0.326, "cohesive energy": 2.24}, "volume_above_measured_percent": 5.0}, {"method": "r²SCAN", "program": "ABINIT 10.8.3", "values": {"formation energy": -0.321}, "volume_above_measured_percent": 5.4}, {"method": "r²SCAN+D3", "program": "our DFT code", "values": {"formation energy": -0.34}, "volume_above_measured_percent": 1.2, "vCPU_hours": 0.19, "longest_run": "Our DFT code, r²SCAN+D3 relaxation (18 atoms, 3×3×3 k-mesh, 7 steps): 33 s on 4 vCPUs (AMD EPYC)"}, {"method": "r²SCAN+D4", "program": "our DFT code", "values": {"formation energy": -0.34}, "volume_above_measured_percent": 2.1, "vCPU_hours": 0.27, "longest_run": "Our DFT code, r²SCAN+D4 single point with band energies (18 atoms, 3×3×3 k-mesh, bands at 14 k-points): 35 s on 4 vCPUs (AMD EPYC)"}, {"method": "r²SCAN+rVV10", "program": "our DFT code", "values": {"formation energy": -0.339, "cohesive energy": 2.44}, "volume_above_measured_percent": 0.8, "vCPU_hours": 0.23, "longest_run": "Our DFT code, r²SCAN+rVV10 single point with band energies (18 atoms, 3×3×3 k-mesh, bands at 14 k-points): 34 s on 4 vCPUs (AMD EPYC)"}, {"method": "r²SCAN-L", "program": "VASP 6.6.1", "notes": ["In our tests this functional took one or more elements, which it isn't run on, to energies that seem too low by over 0.1 eV per atom. A compound could do the same."], "values": {"formation energy": -0.299}, "volume_above_measured_percent": 5.8}, {"method": "SCAN", "program": "VASP 6.6.1", "values": {"formation energy": -0.303}, "volume_above_measured_percent": 3.7}, {"method": "r²SCAN+rVV10, corrected for spin–orbit coupling", "program": "our DFT code", "structure_from": "r²SCAN+rVV10", "spin_orbit_shift_from": {"formation energy": "r²SCAN+rVV10+SOC in our DFT code"}, "values": {"formation energy": -0.344}, "vCPU_hours": 0.15, "longest_run": "Our DFT code, r²SCAN+rVV10+SOC single point with band energies (18 atoms, 3×3×3 k-mesh, bands at 12 k-points): 33 s on 16 vCPUs (Intel Xeon)"}, {"method": "r²SCAN, corrected for spin–orbit coupling", "program": "our DFT code", "structure_from": "r²SCAN", "spin_orbit_shift_from": {"formation energy": "r²SCAN+SOC in our DFT code"}, "values": {"formation energy": -0.334}, "vCPU_hours": 0.14, "longest_run": "Our DFT code, r²SCAN+SOC single point with band energies (18 atoms, 3×3×3 k-mesh, bands at 11 k-points): 31 s on 16 vCPUs (AMD EPYC)"}], "hybrid functionals": [{"method": "B3LYP", "program": "our DFT code", "caution": "Some of these results are doubtful; see the notes after them.", "values": {"formation energy": -0.223}, "volume_above_measured_percent": 25.3, "vCPU_hours": 1.1, "longest_run": "Our DFT code, B3LYP relaxation (18 atoms, 18 k-points, 9 steps): 1.9 min on 16 vCPUs (AMD EPYC)"}, {"method": "HSE06", "program": "our DFT code", "values": {"formation energy": -0.32}, "volume_above_measured_percent": 10.7, "vCPU_hours": 1.2, "longest_run": "Our DFT code, HSE06 relaxation (18 atoms, 18 k-points, 8 steps): 1.8 min on 16 vCPUs (AMD EPYC)"}, {"method": "HSE06", "program": "VASP 6.6.1", "values": {"formation energy": -0.319}, "volume_above_measured_percent": 8.4}, {"method": "HSE06+D3", "program": "our DFT code", "values": {"formation energy": -0.334}, "volume_above_measured_percent": -2.5, "vCPU_hours": 0.76, "longest_run": "Our DFT code, HSE06+D3 relaxation (18 atoms, 3×3×3 k-mesh, 6 steps): 65 s on 16 vCPUs (AMD EPYC)"}, {"method": "HSEsol", "program": "our DFT code", "values": {"formation energy": -0.336}, "volume_above_measured_percent": 0.8, "vCPU_hours": 1.6, "longest_run": "Our DFT code, HSEsol relaxation (18 atoms, 18 k-points, 6 steps): 3.7 min on 16 vCPUs (AMD EPYC)"}, {"method": "PBE0", "program": "our DFT code", "values": {"formation energy": -0.325}, "volume_above_measured_percent": 9.9, "vCPU_hours": 1.3, "longest_run": "Our DFT code, PBE0 relaxation (18 atoms, 18 k-points, 7 steps): 3.4 min on 16 vCPUs (Intel Xeon)"}, {"method": "r²SCAN0", "program": "our DFT code", "values": {"formation energy": -0.374}, "volume_above_measured_percent": 4.4, "vCPU_hours": 1.2, "longest_run": "Our DFT code, r²SCAN0 relaxation (18 atoms, 18 k-points, 5 steps): 2.4 min on 16 vCPUs (AMD EPYC)"}, {"method": "r²SCANh", "program": "our DFT code", "values": {"formation energy": -0.343}, "volume_above_measured_percent": 4.8, "vCPU_hours": 0.83, "longest_run": "Our DFT code, r²SCANh relaxation (18 atoms, 18 k-points, 5 steps): 1.7 min on 16 vCPUs (Intel Xeon)"}, {"method": "HSE06, corrected for spin–orbit coupling", "program": "our DFT code", "structure_from": "HSE06", "spin_orbit_shift_from": {"formation energy": "r²SCAN+SOC in our DFT code"}, "values": {"formation energy": -0.327}, "vCPU_hours": 1.3, "longest_run": "Our DFT code, HSE06+SOC single point with band energies (18 atoms, 18 k-points, bands at 1 k-point): 4.5 min on 16 vCPUs (AMD EPYC)"}]}, "without_a_value": [{"methods": ["AM05 in VASP"], "why": "It ran, and gave no value of this that we count. Its report says: Elemental S couldn't be calculated in AM05, so there is no formation energy."}, {"methods": ["OFR2 in VASP"], "why": "Our set-up doesn't run it."}], "notes_on_the_results": {"notes_on_several_methods": [{"methods": ["BLYP", "revPBE", "RPBE", "B3LYP"], "note": "Its relaxation moved far from the starting structure, so its bonding may differ from the real crystal's."}, {"methods": ["RPBE", "vdW-DF2", "LAK", "r²SCAN-L"], "note": "Its formation energy is from fcc Hg (space group Fm-3m, not its usual form), grey As (space group R-3m), orthorhombic S₈ (space group Fddd) and Cl₂ molecules."}, {"methods": ["r²SCAN", "r²SCAN, corrected for spin–orbit coupling"], "note": "Its formation energy is from solid Hg (space group R-3m), black As (space group Cmce, not its usual form), orthorhombic S₈ (space group Fddd) and Cl₂ molecules."}]}}